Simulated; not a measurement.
{"formula": "GaAl2As3", "space_group": "Cc", "property": "elastic stiffness", "method": {"name": "r²SCAN, from the stresses under strains of about 1% with the atoms relaxed, at 0 K", "program": "dft", "known_error": "In our tests of r²SCAN on semiconductors and insulators without moments, the bulk modulus was typically 6% from the measured one (167 crystals), and the shear modulus 4%, mostly too high (57)."}, "notes": ["The constants are the independent ones, in Voigt's notation, with x along a and y in the plane of a and b.", "The first three moduli are a polycrystal's, as Hill's means of Reuss's and Voigt's bounds, and they give the sound speeds and the Debye temperature. The hydrostatic bulk modulus is a single crystal's, in the limit of zero pressure. The minimum conductivity is Cahill's estimate of what vibrations alone would carry in the same solid fully disordered, at high temperature, and isn't the crystal's.", "An elastically stable crystal can still have unstable vibrations.", "The remaining notes are on the crystal's structure and ground state.", "The gap in r²SCAN is typically 20 to 30% too narrow, by our tests."], "values": {"bulk_modulus_GPa": 74.8, "shear_modulus_GPa": 45.7, "young_modulus_GPa": 114, "poisson_ratio": 0.25, "elastically_stable": true, "elastic_constants_GPa": {"C11": 144, "C12": 44.8, "C13": 35.6, "C22": 144, "C23": 35.8, "C33": 153, "C44": 40.7, "C55": 40.5, "C66": 49.7, "C15": 12.9, "C25": -12.8, "C35": 0.0, "C46": -12.8}, "density_g_per_cm3": 4.22, "hydrostatic_bulk_modulus_GPa": 74.8, "bulk_modulus_bounds_GPa": [74.8, 74.8], "shear_modulus_bounds_GPa": [43.6, 47.8], "universal_anisotropy_index": 0.48, "bulk_over_shear_modulus": 1.64, "young_moduli_along_x_y_z_GPa": [119, 119, 139], "linear_compressibilities_along_x_y_z_per_TPa": [4.46, 4.45, 4.46], "longitudinal_sound_speed_km_per_s": 5.67, "transverse_sound_speed_km_per_s": 3.29, "mean_sound_speed_km_per_s": 3.65, "debye_temperature_K": 383, "minimum_lattice_thermal_conductivity_W_per_m_K": 0.85}, "structure": {"cell": {"a": 6.948, "b": 12.042, "c": 6.947, "beta": 109.41}, "sites": [["Ga", "4a", 0, 0.0831, 0], ["Al", "4a", 0.0002, 0.2499, 0.4999], ["Al", "4a", 0.4993, 0.0833, 0.4998], ["As", "4a", 0.3745, 0.4166, 0.1248], ["As", "4a", 0.3749, 0.25, 0.6251], ["As", "4a", 0.3752, 0.0834, 0.125]], "relaxed_in": "r²SCAN", "starting_structure": "a calculated one from the Alexandria database"}, "ground_state": {"method": "r²SCAN", "program": "dft", "energy_above_hull_meV_per_atom": 3, "magnetic_order": "none"}, "run_times": {"this_property": ["r²SCAN relaxation in a fixed cell for the elastic constants, 8 runs (12 atoms, 80 k-points): from 22 s (3 steps) to 67 s (4 steps) on 16 vCPUs, summing to 4.7 min."]}}